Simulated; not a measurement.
{"formula": "Ba2Au12Al7", "space_group": "P-6", "property": "orbital make-up of the electronic states", "method": {"name": "r²SCAN, with Löwdin's projections of the states", "program": "our DFT code", "known_error": "In our tests on 61 crystals, our DFT code and VASP agreed within 0.05 eV on a centre and 1 point on a share nine times in ten, but another choice of orbitals often changes a share by 10 to 60% of itself, and typically moves a centre by 0.1 eV, or by 0.3 for an early metal's d and 0.7 for a metal's p."}, "notes": ["Our DFT code projects the states on free atoms' orbitals, made orthogonal by Löwdin's method, and our own script averages over energy, so counts and shares are approximate.", "A shell's centre is the mean energy of the middle 80% of its filled states, over all its element's atoms, and its marks are the means around their 10% and 90% points. Its count includes its share of the bonds, so a formally empty shell has one too.", "Energies are from the Fermi level, and states are counted down to −12 eV, or −17 for Ba 5p and Al 3p. A shell may have gaps between its marks, so its centre is a mean and needn't be a level. Weight in a distant band can pull a mark far out, and the centre too.", "Densities of states are of both spins, and are converged to about 5%, except beside narrow peaks and in dips. Those at the Fermi level are averaged over about 0.1 eV, so beside a steep edge they take in its tail.", "The rest of the states lies in shells that aren't named, such as most elements' outer s, or in no orbital, as between the atoms. Most metals' empty p shells aren't projected on, so their neighbours' counts and shares take in part of that weight.", "The empty d shell of Ba is projected on for the shares, and not for the counts.", "The d shell of Ba is wide enough to take in part of the neighbours' states, so its weight at the Fermi level can be too high.", "These states are calculated without spin–orbit coupling, which would split Au 5d and Ba 5p."], "structure": {"cell": {"a": 10.3, "c": 4.426}, "sites": [["Ba", "1a", 0, 0, 0], ["Ba", "1d", "1/3", "2/3", 0.5], ["Au", "3j", 0.1585, 0.3888, 0], ["Au", "3j", 0.3745, 0.1765, 0], ["Au", "3k", 0.0202, 0.7613, 0.5], ["Au", "3k", 0.5626, 0.4268, 0.5], ["Al", "1e", "2/3", "1/3", 0], ["Al", "3j", 0.0197, 0.5505, 0], ["Al", "3k", 0.2854, 0.0118, 0.5]], "relaxed_in": "r²SCAN", "starting_structure": "a calculated one from the Alexandria database"}, "values": {"filled_shells": {"Ba 5p": {"electrons_per_atom": 6.0, "centre_eV": -13.47, "lower_mark_eV": -13.6, "upper_mark_eV": -12.0}, "Au 5d": {"electrons_per_atom": 9.7, "centre_eV": -5.19, "lower_mark_eV": -6.7, "upper_mark_eV": -3.6}, "Al 3p": {"electrons_per_atom": 2.5, "centre_eV": -3.94, "lower_mark_eV": -7.9, "upper_mark_eV": -0.6}}, "states_at_the_fermi_level_per_eV_per_atom": 0.31, "mean_states_per_eV_per_atom_in_ranges_from_the_fermi_level": {"−1.5 to 0 eV": 0.32, "−0.3 to 0 eV": 0.3, "0 to 0.3 eV": 0.32, "0 to 1.5 eV": 0.33}, "shares_at_the_fermi_level_percent": {"Al 3p": 43, "Au 5d": 14, "Ba 5d": 12, "the rest": 31}, "states_at_the_fermi_level_per_eV_per_atom_of_its_element": {"Ba 5d": 0.4, "Au 5d": 0.075, "Al 3p": 0.39}}, "ground_state": {"method": "r²SCAN", "program": "our DFT code", "energy_above_hull_meV_per_atom": 83, "magnetic_order": "none"}, "notes_on_the_results": {"notes": ["Within 1.5 eV of the Fermi level the density of states, per eV and atom and averaged over about 0.1 eV, is highest (0.42) at +0.50 eV. Within 1.5 eV of the Fermi level it is lowest (0.25) at −0.45 eV."]}, "run_times": {"this_property": ["Our DFT code, r²SCAN single point with density of states, 2 runs (21 atoms, 128 k-points, 960-point k-mesh for the density of states): 2.6 to 2.7 min each on 16 vCPUs (Intel Xeon).", "Of these, the runs added for the analysis of the shells (methods run: r²SCAN) used 42 vCPU-minutes.", "Of these, the runs added for the analysis of the Fermi level (methods run: r²SCAN) used 43 vCPU-minutes.", "A calculation may also rest on runs that weren't added for it."]}}